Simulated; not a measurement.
{"formula": "Ba6IrO2", "space_group": "C2/m", "property": "Bader charges", "method": {"name": "r²SCAN+rVV10, with Bader's analysis of the density", "program": "our DFT code", "known_error": "In our tests on over 100 crystals, our DFT code's and VASP's mean charges of an element differed by 0.01 e in the median, and by about 0.3 e at most, in perchlorates, where our DFT code's match a calculation with all the electrons."}, "notes": ["Sites are numbered by element in the order of the structure's list, and are given only where an element's atoms differ by 0.05 e or more.", "A Bader charge is not an oxidation state: in a salt it's usually smaller, and in an alloy it also counts how the atoms share the space.", "Our own script averages the atoms' charges, and gives any maximum of the density on a bond between two like atoms of a non-metal or metalloid to those atoms.", "Electrons between the atoms, as in an electride, count as an atom's unless the density has a maximum there.", "The values leave out spin–orbit coupling."], "caution": "The crystal's structure or ground state is in some doubt; see the notes after the results.", "structure": {"cell": {"a": 14.784, "b": 4.384, "c": 12.053, "beta": 96.11}, "sites": [["Ba", "4i", 0.109, 0, 0.2408], ["Ba", "4i", 0.1762, 0, 0.5849], ["Ba", "4i", 0.3809, 0, 0.0718], ["Ir", "2a", 0, 0, 0], ["O", "4i", 0.2327, 0, 0.3949]], "relaxed_in": "r²SCAN+rVV10", "starting_structure": "a calculated one from the Alexandria database"}, "values": {"mean_charges_e": {"Ba": 0.83, "Ir": -2.04, "O": -1.47}, "charges_of_unlike_sites_e": {"Ba1": 0.5, "Ba2": 1.29, "Ba3": 0.7}, "mean_basin_volumes_Å3": {"Ba": 50.2, "Ir": 44.9, "O": 21.1}}, "ground_state": {"method": "r²SCAN+rVV10", "program": "our DFT code", "energy_above_hull_meV_per_atom": 110, "magnetic_order": "none", "kind_of_order_is_decided_in_this_method": false}, "notes_on_the_results": {"notes": ["The remaining notes are on the crystal's structure and ground state.", "Another structure of this formula, one from Alexandria in space group C2/c, lies 27 meV per atom below the crystal.", "A rougher run with a net moment of 1 μB held in the primitive cell lay 7.6 meV per atom lower, so a state with moments probably lies lower."]}, "run_times": {"this_property": ["Our DFT code, r²SCAN+rVV10 single point with Bader charges (9 atoms, 225 k-points): 18 s on 16 vCPUs (AMD EPYC)."]}}